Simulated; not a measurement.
{"material": "Ir(111) on Al₂O₃(01−12) (corundum structure)", "family": "metal films on oxides and halides", "design": {"metal": "Ir(111)", "substrate": "Al2O3(01-12)"}, "interface": "Ir(111) on Al₂O₃(01−12) (corundum structure)", "metal_structure": "fcc", "model": "A clean film on a clean face, at 0 K. It is strained to a common cell with at least six of its atoms to a layer, and never to a smaller one or a multiple of that, even where the two lattices match, so it usually meets the face at many different sites. The work of adhesion is the work to part them, or twice the metal's surface energy if that is less. The contact angle follows from it by the Young–Dupré equation.", "method": "r²SCAN+rVV10 with PAW at 450 eV, in the DFT code. The learned potential PET-MAD searched for the face's reconstruction and the film's placing, and DFT relaxed the lowest that it found, with the ceramic's lower half held and the film's outer layers rigid. There is no dipole correction. Each material's crystal and surface energy, and an insulator's band edges, were calculated once beforehand, and aren't among this design's timed runs.", "check_against_measurements": {"summary": "The work of adhesion was compared with published wetting, mostly read at second hand (Harding 1970, Ogino 1973, Li 1992, Gladkikh 2015, and others). Nearly all is of liquid drops, whose works were divided by 0.78, the median ratio of the liquids' measured tensions to the calculated surface energies. On 46 pairs, changes were 0.73 J/m² off, against 0.84 for predicting none, but changes of substrate alone were no better than predicting none, and Fe, Co and Ni on silica came out about 1 J/m² too low. So the least change is supported only for a change of metal. A single contact angle, fitted to all pairs, does better, at 0.60. Pairs that reacted in the laboratory were left out, though some are allowed here, such as Ti on MgO. The angle was not scored, and the height and the barrier are unchecked. Three pairs that were found later, on Y₂O₃ and BaTiO₃, were missed by 0.4 to 0.6 J/m², and leave those figures nearly as they are. Only 16 of the listed crystals were compared, so the rest are unchecked, as are films of Sb, Bi and compounds.", "properties": {"work of adhesion": {"bar": "missed, with an error in a change of 0.73 J/m² where at most 0.45 was allowed, and 73% of signs right where 80% were needed", "least_change_taken_as_resolved": "0.8 J/m²"}}, "failed": {"a work of adhesion's change between two substrates": "an error in a change of 0.68 J/m², against a bar of 0.45 and 0.60 for predicting no change"}}, "work_of_adhesion_J_per_m2": 1.38, "work_to_part_J_per_m2": 1.38, "work_to_part_before_sides_relax_J_per_m2": 1.97, "work_to_part_by_PET_MAD_J_per_m2": 0.78, "given_back_as_sides_relax_J_per_m2": {"film": 0.13, "ceramic": 0.47}, "contact_angle_degrees": 122, "metal_surface_energy_J_per_m2": 2.91, "ceramic_surface_energy_mean_of_both_faces_J_per_m2": 2.17, "first_layer_above_highest_ceramic_atom_angstrom": 2.13, "first_layer_to_nearest_ceramic_atom": {"Ir–O": {"least_angstrom": 2.18, "mean_angstrom": 2.62, "film_atoms": 15, "film_atoms_near_the_least": 7, "near_means_within_angstrom": 0.35}, "Ir–Al": {"least_angstrom": 2.6, "mean_angstrom": 2.86, "film_atoms": 15, "film_atoms_near_the_least": 11, "near_means_within_angstrom": 0.35}}, "in_the_top_angstrom_of_a_cell_of_the_bare_face": "4 O and 2 Al", "area_angstrom2": 97.3, "film_principal_strains": [0.0529, -0.0319], "angle_as_laid_between_film_shortest_in_plane_bond_and_face_shortest_repeat_degrees": 15.1, "k_mesh": [3, 3, 1], "electron_barrier_with_HSE06_edges_eV": 4.56, "ceramic_HSE06_gap_on_its_mesh_eV": 8.16, "barrier_range_over_the_middle_atoms_eV": 0.24, "barrier_definition": "The bulk's HSE06 conduction edge, lined up on the electrostatic potential at the slab's middle atoms, less the slab's r²SCAN+rVV10 Fermi level. The range is the span of those atoms' line-ups. That span is between single sites of a thin, relaxed slab, and isn't the mean's error. In 173 test designs the innermost atoms alone moved the mean by at most about 0.25 eV.", "bulk_HSE06_and_r2SCAN_edges_seconds_on_16_CPUs": 27, "structure_relaxed_by_PET_MAD": {"cell_angstrom": [[9.504, 0.0, 0.0], [0.0, 10.241, 0.0], [0.0, 0.0, 28.8]], "elements": ["O", "O", "O", "O", "O", "O", "O", "O", "Al", "Al", "Al", "Al", "Al", "Al", "Al", "Al", "O", "O", "O", "O", "O", "O", "O", "O", "Al", "Al", "Al", "Al", "Al", "Al", "Al", "Al", "O", "O", "O", "O", "O", "O", "O", "O", "O", "O", "O", "O", "O", "O", "O", "O", "Al", "Al", "Al", "Al", "Al", "Al", "Al", "Al", "O", "O", "O", "O", "O", "O", "O", "O", "Al", "Al", "Al", "Al", "Al", "Al", "Al", "Al", "O", "O", "O", "O", "O", "O", "O", "O", "O", "O", "O", "O", "O", "O", "O", "O", "Al", "Al", "Al", "Al", "Al", "Al", "Al", "Al", "O", "O", "O", "O", "O", "O", "O", "O", "Al", "Al", "Al", "Al", "Al", "Al", "Al", "Al", "O", "O", "O", "O", "O", "O", "O", "O", "Ir", "Ir", "Ir", "Ir", "Ir", "Ir", "Ir", "Ir", "Ir", "Ir", "Ir", "Ir", "Ir", "Ir", "Ir", "Ir", "Ir", "Ir", "Ir", "Ir", "Ir", "Ir", "Ir", "Ir", "Ir", "Ir", "Ir", "Ir", "Ir", "Ir", "Ir", "Ir", "Ir", "Ir", "Ir", "Ir", "Ir", "Ir", "Ir", "Ir", "Ir", "Ir", "Ir", "Ir", "Ir", "Ir", "Ir", "Ir", "Ir", "Ir", "Ir", "Ir", "Ir", "Ir", "Ir", "Ir", "Ir", "Ir", "Ir", "Ir"], "positions_angstrom": [[1.61, 4.013, 5.5], [1.61, 9.134, 5.5], [6.362, 4.013, 5.5], [6.362, 9.134, 5.5], [0.765, 1.453, 5.5], [0.765, 6.573, 5.5], [5.517, 1.453, 5.5], [5.517, 6.573, 5.5], [2.241, 0.559, 5.905], [2.241, 5.68, 5.905], [6.993, 0.559, 5.905], [6.993, 5.68, 5.905], [0.134, 3.12, 5.905], [0.134, 8.24, 5.905], [4.886, 3.12, 5.905], [4.886, 8.24, 5.905], [3.822, 4.595, 6.42], [3.822, 9.716, 6.42], [8.574, 4.595, 6.42], [8.574, 9.716, 6.42], [3.305, 2.035, 6.42], [3.305, 7.155, 6.42], [8.057, 2.035, 6.42], [8.057, 7.155, 6.42], [2.391, 3.477, 7.186], [2.391, 8.597, 7.186], [7.143, 3.477, 7.186], [7.143, 8.597, 7.186], [9.488, 0.916, 7.186], [9.488, 6.037, 7.186], [4.736, 0.916, 7.186], [4.736, 6.037, 7.186], [1.642, 0.176, 7.635], [1.642, 5.297, 7.635], [6.394, 0.176, 7.635], [6.394, 5.297, 7.635], [0.733, 2.736, 7.635], [0.733, 7.857, 7.635], [5.485, 2.736, 7.635], [5.485, 7.857, 7.635], [4.014, 1.002, 8.912], [4.014, 6.122, 8.912], [8.766, 1.002, 8.912], [8.766, 6.122, 8.912], [3.113, 3.562, 8.912], [3.113, 8.683, 8.912], [7.866, 3.562, 8.912], [7.866, 8.683, 8.912], [0.002, 2.791, 9.304], [0.002, 7.911, 9.304], [4.754, 2.791, 9.304], [4.754, 7.911, 9.304], [2.374, 0.23, 9.304], [2.374, 5.351, 9.304], [7.126, 0.23, 9.304], [7.126, 5.351, 9.304], [1.456, 1.672, 9.998], [1.456, 6.793, 9.998], [6.208, 1.672, 9.998], [6.208, 6.793, 9.998], [0.92, 4.233, 9.998], [0.92, 9.353, 9.998], [5.672, 4.233, 9.998], [5.672, 9.353, 9.998], [0.008, 0.554, 10.703], [0.002, 5.672, 10.704], [4.757, 0.565, 10.699], [4.747, 5.672, 10.697], [2.369, 3.111, 10.706], [2.37, 8.233, 10.691], [7.125, 3.121, 10.715], [7.133, 8.233, 10.695], [4.018, 2.357, 11.078], [4.014, 7.466, 11.056], [8.771, 2.343, 11.087], [8.778, 7.46, 11.078], [3.1, 4.895, 11.078], [3.113, 10.03, 11.064], [7.859, 4.911, 11.081], [7.868, 10.027, 11.075], [1.645, 3.162, 12.418], [1.653, 8.291, 12.389], [6.405, 3.231, 12.422], [6.422, 8.303, 12.378], [0.739, 0.601, 12.399], [0.705, 5.725, 12.418], [5.482, 0.681, 12.39], [5.466, 5.769, 12.389], [2.345, 4.947, 12.784], [2.404, 10.104, 12.77], [7.111, 5.029, 12.786], [7.12, 10.146, 12.769], [9.5, 2.414, 12.805], [9.515, 7.523, 12.787], [4.759, 2.464, 12.788], [4.769, 7.57, 12.738], [3.79, 3.866, 13.565], [3.835, 8.988, 13.483], [8.562, 3.867, 13.564], [8.614, 8.954, 13.564], [3.332, 1.293, 13.547], [3.274, 6.386, 13.502], [8.079, 1.312, 13.546], [8.061, 6.447, 13.572], [2.364, 2.721, 14.274], [2.396, 7.87, 14.151], [7.129, 2.821, 14.238], [7.068, 7.939, 14.208], [0.055, 0.154, 14.181], [0.004, 5.322, 14.266], [4.798, 0.231, 14.193], [4.723, 5.384, 14.203], [1.502, 4.343, 14.565], [1.67, 9.546, 14.507], [6.332, 4.597, 14.519], [6.395, 9.665, 14.415], [0.8, 1.794, 14.539], [0.882, 6.959, 14.548], [5.542, 1.998, 14.527], [5.403, 7.129, 14.479], [11.249, 6.75, 16.689], [8.726, 5.992, 16.785], [15.773, 5.159, 16.665], [13.206, 4.671, 16.741], [11.912, 9.404, 16.595], [9.336, 8.791, 16.808], [6.882, 8.021, 16.835], [13.889, 7.298, 16.563], [12.542, 12.223, 16.774], [10.007, 11.514, 16.66], [7.449, 10.701, 16.748], [14.418, 10.137, 16.813], [10.669, 4.021, 16.726], [8.117, 13.486, 16.746], [15.074, 12.728, 16.676], [12.743, 6.305, 18.808], [10.235, 5.514, 18.938], [7.699, 4.838, 18.935], [14.674, 4.125, 18.886], [13.368, 8.934, 18.86], [10.859, 8.284, 18.925], [8.322, 7.588, 18.977], [15.303, 6.801, 18.908], [14.033, 11.665, 18.954], [11.499, 10.986, 18.914], [8.964, 10.38, 18.884], [15.925, 9.601, 18.978], [12.132, 13.719, 18.94], [9.616, 13.063, 18.922], [7.067, 12.36, 18.91], [14.256, 5.713, 21.086], [11.721, 5.031, 21.086], [9.187, 4.348, 21.086], [6.652, 3.665, 21.086], [14.889, 8.444, 21.086], [12.355, 7.762, 21.086], [9.82, 7.079, 21.086], [7.286, 6.396, 21.086], [15.523, 11.175, 21.086], [12.989, 10.493, 21.086], [10.454, 9.81, 21.086], [7.92, 9.127, 21.086], [13.622, 13.224, 21.086], [11.088, 12.541, 21.086], [8.553, 11.858, 21.086], [11.299, 6.624, 23.3], [8.764, 5.941, 23.3], [15.734, 5.258, 23.3], [13.2, 4.576, 23.3], [11.932, 9.355, 23.3], [9.398, 8.672, 23.3], [6.864, 7.989, 23.3], [13.833, 7.306, 23.3], [12.566, 12.086, 23.3], [10.032, 11.403, 23.3], [7.497, 10.72, 23.3], [14.467, 10.037, 23.3], [10.665, 3.893, 23.3], [8.131, 13.451, 23.3], [15.101, 12.768, 23.3]]}, "structure_relaxed_by_DFT": {"cell_angstrom": [[9.504, 0.0, 0.0], [0.0, 10.241, 0.0], [0.0, 0.0, 28.8]], "elements": ["O", "O", "O", "O", "O", "O", "O", "O", "Al", "Al", "Al", "Al", "Al", "Al", "Al", "Al", "O", "O", "O", "O", "O", "O", "O", "O", "Al", "Al", "Al", "Al", "Al", "Al", "Al", "Al", "O", "O", "O", "O", "O", "O", "O", "O", "O", "O", "O", "O", "O", "O", "O", "O", "Al", "Al", "Al", "Al", "Al", "Al", "Al", "Al", "O", "O", "O", "O", "O", "O", "O", "O", "Al", "Al", "Al", "Al", "Al", "Al", "Al", "Al", "O", "O", "O", "O", "O", "O", "O", "O", "O", "O", "O", "O", "O", "O", "O", "O", "Al", "Al", "Al", "Al", "Al", "Al", "Al", "Al", "O", "O", "O", "O", "O", "O", "O", "O", "Al", "Al", "Al", "Al", "Al", "Al", "Al", "Al", "O", "O", "O", "O", "O", "O", "O", "O", "Ir", "Ir", "Ir", "Ir", "Ir", "Ir", "Ir", "Ir", "Ir", "Ir", "Ir", "Ir", "Ir", "Ir", "Ir", "Ir", "Ir", "Ir", "Ir", "Ir", "Ir", "Ir", "Ir", "Ir", "Ir", "Ir", "Ir", "Ir", "Ir", "Ir", "Ir", "Ir", "Ir", "Ir", "Ir", "Ir", "Ir", "Ir", "Ir", "Ir", "Ir", "Ir", "Ir", "Ir", "Ir", "Ir", "Ir", "Ir", "Ir", "Ir", "Ir", "Ir", "Ir", "Ir", "Ir", "Ir", "Ir", "Ir", "Ir", "Ir"], "positions_angstrom": [[1.61, 4.013, 5.5], [1.61, 9.134, 5.5], [6.362, 4.013, 5.5], [6.362, 9.134, 5.5], [0.765, 1.453, 5.5], [0.765, 6.573, 5.5], [5.517, 1.453, 5.5], [5.517, 6.573, 5.5], [2.241, 0.559, 5.905], [2.241, 5.68, 5.905], [6.993, 0.559, 5.905], [6.993, 5.68, 5.905], [0.134, 3.12, 5.905], [0.134, 8.24, 5.905], [4.886, 3.12, 5.905], [4.886, 8.24, 5.905], [3.822, 4.595, 6.42], [3.822, 9.716, 6.42], [8.574, 4.595, 6.42], [8.574, 9.716, 6.42], [3.305, 2.035, 6.42], [3.305, 7.155, 6.42], [8.057, 2.035, 6.42], [8.057, 7.155, 6.42], [2.391, 3.477, 7.186], [2.391, 8.597, 7.186], [7.143, 3.477, 7.186], [7.143, 8.597, 7.186], [9.488, 0.916, 7.186], [9.488, 6.037, 7.186], [4.736, 0.916, 7.186], [4.736, 6.037, 7.186], [1.642, 0.176, 7.635], [1.642, 5.297, 7.635], [6.394, 0.176, 7.635], [6.394, 5.297, 7.635], [0.733, 2.736, 7.635], [0.733, 7.857, 7.635], [5.485, 2.736, 7.635], [5.485, 7.857, 7.635], [4.014, 1.002, 8.912], [4.014, 6.122, 8.912], [8.766, 1.002, 8.912], [8.766, 6.122, 8.912], [3.113, 3.562, 8.912], [3.113, 8.683, 8.912], [7.866, 3.562, 8.912], [7.866, 8.683, 8.912], [0.002, 2.791, 9.304], [0.002, 7.911, 9.304], [4.754, 2.791, 9.304], [4.754, 7.911, 9.304], [2.374, 0.23, 9.304], [2.374, 5.351, 9.304], [7.126, 0.23, 9.304], [7.126, 5.351, 9.304], [1.456, 1.672, 9.998], [1.456, 6.793, 9.998], [6.208, 1.672, 9.998], [6.208, 6.793, 9.998], [0.92, 4.233, 9.998], [0.92, 9.353, 9.998], [5.672, 4.233, 9.998], [5.672, 9.353, 9.998], [0.009, 0.554, 10.695], [0.001, 5.671, 10.696], [4.758, 0.565, 10.695], [4.746, 5.671, 10.688], [2.371, 3.11, 10.698], [2.372, 8.234, 10.684], [7.127, 3.121, 10.706], [7.134, 8.233, 10.69], [4.019, 2.354, 11.07], [4.015, 7.468, 11.05], [8.772, 2.343, 11.076], [8.777, 7.461, 11.07], [3.1, 4.896, 11.07], [3.116, 10.029, 11.057], [7.86, 4.913, 11.072], [7.87, 10.027, 11.067], [1.643, 3.161, 12.404], [1.659, 8.294, 12.381], [6.404, 3.233, 12.404], [6.425, 8.313, 12.38], [0.745, 0.597, 12.388], [0.709, 5.73, 12.407], [5.486, 0.675, 12.385], [5.468, 5.776, 12.374], [2.343, 4.943, 12.773], [2.415, 10.11, 12.759], [7.109, 5.029, 12.773], [7.128, 10.144, 12.756], [9.5, 2.414, 12.79], [9.522, 7.522, 12.77], [4.762, 2.463, 12.775], [4.774, 7.565, 12.727], [3.789, 3.87, 13.53], [3.849, 8.993, 13.463], [8.563, 3.873, 13.527], [8.625, 8.953, 13.534], [3.335, 1.298, 13.518], [3.277, 6.39, 13.473], [8.079, 1.317, 13.509], [8.066, 6.453, 13.541], [2.365, 2.718, 14.251], [2.407, 7.878, 14.113], [7.137, 2.833, 14.213], [7.076, 7.937, 14.19], [0.061, 0.157, 14.148], [-0.004, 5.33, 14.237], [4.811, 0.24, 14.185], [4.719, 5.377, 14.176], [1.497, 4.353, 14.543], [1.689, 9.559, 14.499], [6.332, 4.614, 14.492], [6.433, 9.694, 14.425], [0.784, 1.809, 14.515], [0.901, 6.969, 14.533], [5.544, 2.021, 14.502], [5.402, 7.133, 14.468], [11.22, 6.755, 16.636], [8.702, 5.998, 16.721], [15.756, 5.184, 16.629], [13.191, 4.662, 16.683], [11.872, 9.447, 16.583], [9.315, 8.77, 16.727], [6.857, 8.033, 16.786], [13.869, 7.326, 16.538], [12.534, 12.219, 16.71], [9.986, 11.545, 16.626], [7.433, 10.683, 16.655], [14.376, 10.148, 16.767], [10.659, 4.033, 16.673], [8.106, 13.508, 16.695], [15.059, 12.733, 16.628], [12.731, 6.269, 18.751], [10.221, 5.518, 18.861], [7.682, 4.825, 18.871], [14.655, 4.126, 18.818], [13.367, 8.903, 18.809], [10.852, 8.266, 18.842], [8.31, 7.583, 18.908], [15.292, 6.798, 18.841], [14.022, 11.667, 18.895], [11.484, 10.99, 18.841], [8.943, 10.351, 18.812], [15.904, 9.626, 18.895], [12.122, 13.707, 18.868], [9.603, 13.052, 18.849], [7.053, 12.344, 18.821], [14.246, 5.701, 21.015], [11.712, 5.018, 21.015], [9.177, 4.336, 21.015], [6.643, 3.653, 21.015], [14.88, 8.432, 21.015], [12.345, 7.749, 21.015], [9.811, 7.066, 21.015], [7.276, 6.384, 21.015], [15.513, 11.163, 21.015], [12.979, 10.48, 21.015], [10.444, 9.797, 21.015], [7.91, 9.115, 21.015], [13.612, 13.211, 21.015], [11.078, 12.528, 21.015], [8.543, 11.846, 21.015], [11.289, 6.611, 23.229], [8.755, 5.929, 23.229], [15.724, 5.246, 23.229], [13.19, 4.563, 23.229], [11.923, 9.342, 23.229], [9.388, 8.66, 23.229], [6.854, 7.977, 23.229], [13.824, 7.294, 23.229], [12.556, 12.073, 23.229], [10.022, 11.39, 23.229], [7.487, 10.708, 23.229], [14.457, 10.025, 23.229], [10.655, 3.88, 23.229], [8.121, 13.439, 23.229], [15.091, 12.756, 23.229]]}, "run_times": ["search of a film's placings with PET-MAD (180 atoms): 95 s on 16 vCPUs (Intel Xeon).", "r²SCAN+rVV10 relaxation of a slab, 5 runs (60 to 180 atoms): 37 to 484 s each on 16 vCPUs (AMD EPYC, Intel Xeon).", "r²SCAN+rVV10 levels of a slab (180 atoms): 160 s on 16 vCPUs (AMD EPYC)."]}